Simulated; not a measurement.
{"formula": "CdZnO2", "space_group": "Pna2_1", "property": "spontaneous polarisation and its reversal", "method": {"name": "r²SCAN, by the Berry phase along a path from a relaxed non-polar structure, at 0 K", "program": "The DFT code, with our own scripts for that structure, the path, the branch and the barrier", "known_error": "In our tests on 22 ferroelectric phases, the polarisation at 0 K was typically 28% from the one measured at finite temperature and usually too high, by half or more in all five with barriers under 5 meV per atom. At worst it was 6.6 times the measured one in SrBi₂Ta₂O₉ and 3.5 times in Sn₂P₂S₆, or 1.9 and 2.3 times other published values, which we took up only after seeing those misses. No measurement tests the barrier or the field."}, "notes": ["The polarisation is the change from the reference, a non-polar structure halfway to the reversed crystal, on the one branch that the Berry phase follows over 7 points of a path from there to the crystal, which are interpolated and not relaxed. It is the charge that this route carries, and one that moves other atoms, or turns whole molecules, can give another size or the opposite sign.", "The reference was relaxed with its symmetry held, and is given with its own axes, origin and order of sites.", "The shifts of the crystal's sites run from the reference to the crystal, and are measured from the mean of the O atoms.", "The reference is the top of the path. Another route could be easier.", "The ideal field comes from the path's steepest slope of the energy against the polarisation, with the whole crystal turning over at once. Real crystals switch at far lower fields, by moving the walls between domains, if they don't break down first.", "The remaining notes are on the crystal's structure and ground state.", "The gap of an oxide of Zn, Cd, In or tetravalent Sn in r²SCAN is often half the real one."], "caution": "The crystal's structure or ground state is in some doubt; see the notes after the results.", "structure": {"cell": {"a": 5.897, "b": 6.894, "c": 5.449}, "sites": [["Cd", "4a", 0.0898, 0.1229, 0], ["Zn", "4a", 0.0765, 0.6266, 0.0029], ["O", "4a", 0.0613, 0.6076, 0.3638], ["O", "4a", 0.1004, 0.1423, 0.4073]], "relaxed_in": "r²SCAN", "starting_structure": "a calculated one from the Alexandria database"}, "values": {"spontaneous_polarisation_μC_per_cm2": 72.9, "switching_barrier_upper_bound_meV_per_atom": 48.4, "polar_well_depth_upper_bound_meV_per_atom": 48.4, "ideal_switching_field_upper_bound_MV_per_cm": 16.3, "its_components_along_the_axes_μC_per_cm2": {"c": 72.9}, "quanta_between_branches_μC_per_cm2": {"c": 39.4}, "shifts_along_the_polarisation_Å": {"Cd": 0.62, "Zn": 0.64, "O1": -0.12, "O2": 0.12}, "reference_band_gap_eV": 0.65, "reference_energy_above_the_crystal_meV_per_atom": 48.4, "reference_structure": {"space_group": "Pnma", "cell": {"a": 6.173, "b": 4.689, "c": 7.339}, "sites": [["Cd", "4c", 0.0841, 0.25, 0.1212], ["Zn", "4c", 0.0741, 0.25, 0.6262], ["O", "4c", 0.3992, 0.25, 0.6444], ["O", "4c", 0.4359, 0.25, 0.1099]]}}, "ground_state": {"method": "r²SCAN", "program": "dft", "energy_above_hull_meV_per_atom": 41, "magnetic_order": "none"}, "notes_on_the_results": {"notes": ["The path has a gap at every point that was calculated.", "The remaining notes are on the crystal's structure and ground state.", "Learned potentials relaxed some other structures of this formula and put them higher, and DFT didn't calculate them, so one may still be lower."]}, "run_times": {"this_property": ["r²SCAN relaxation, 2 runs (16 atoms): 14 s (90 k-points, 2 steps) and 99 s (96 k-points, 11 steps) on 16 vCPUs.", "r²SCAN single point (16 atoms, 200 k-points): 16 s on 4 vCPUs (AMD EPYC).", "r²SCAN single point with band energies (16 atoms, 120 k-points, bands at 116 k-points): 19 s on 16 vCPUs (AMD EPYC).", "r²SCAN single point with band energies, 2 runs (16 atoms, 120 k-points): 20 s (bands at 7 k-points) and 37 s (bands at 10 k-points) on 4 vCPUs.", "r²SCAN single point with Berry-phase polarisation, 7 runs (16 atoms, 210 k-points): 54 s to 2.1 min each on 4 vCPUs, summing to 12 min.", "Together these used 89 vCPU-minutes."]}}